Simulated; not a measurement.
{"formula": "CoZn2Ga", "space_group": "Pmmn", "property": "magnetic moments under pressure", "method": {"name": "r²SCAN, from cells of slightly less and more volume with the shape and atoms relaxed, at 0 K", "program": "dft", "known_error": "In our tests of r²SCAN on three strongly magnetic metals, the net moment's fall with pressure was within 12% of the measured one in two of them, but three times too small in YFe₂, and in 29 crystals whose d ln m/d ln V was 1 or more, another meta-GGA found no magnetic order in half, and typically differed by a factor of two in the rest."}, "notes": ["The remaining notes are on the crystal's structure and ground state.", "r²SCAN puts the magnetic metals Cr, Fe and Co too low in energy beside many of their compounds, so one that has been made can seem unstable, most of all where that element is among its competing phases."], "caution": "Some of these results are doubtful; see the notes after them.", "values": {"log_moment_slope_with_log_volume": null, "hydrostatic_bulk_modulus_GPa": null}, "structure": {"origin_choice": 2, "cell": {"a": 4.171, "b": 5.128, "c": 4.786}, "sites": [["Co", "2a", 0.25, 0.25, 0.1546], ["Zn", "4e", 0.25, 0.0032, 0.6526], ["Ga", "2b", 0.25, 0.75, 0.1265]], "relaxed_in": "r²SCAN", "starting_structure": "a calculated one from the Open Quantum Materials Database"}, "ground_state": {"method": "r²SCAN", "program": "dft", "energy_above_hull_meV_per_atom": 112, "magnetic_order": "antiferromagnetic"}, "notes_on_the_results": {"notes": ["Under pressure the cell has a strain that costs next to nothing, so no slope is given.", "Its elastic constants didn't settle whether the structure is mechanically stable, and these results are for it with its symmetry kept.", "The remaining notes are on the crystal's structure and ground state.", "DFT often gives a metal weak moments that the real one lacks, so this one's may not be real.", "In its magnetic order, a distortion shifts atoms by up to 0.02 Å, which is averaged out in the structure that is given."]}, "run_times": {"this_property": ["r²SCAN relaxation in a fixed cell, 5 runs (16 atoms, 432 k-points, spin-polarised): from 1.8 min (2 steps) to 6.6 min (8 steps) on 16 vCPUs (Intel Xeon), summing to 19 min."]}}